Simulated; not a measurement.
{"formula": "Pt2GaAl3", "space_group": "Pmc2_1", "property": "relaxed structure and formation energy", "method": {"name": "r²SCAN", "program": "our DFT code", "known_error": "On alloys and other crystals with few anions or none in our tests, it missed measured formation enthalpies by 0.05 eV per atom and volumes by 1.5% on average. Its competing phases and elements may have used any of our builds. Put on one zero, their energies agreed within 0.13 meV per atom in nine of ten, but about one magnetic run in fifty ended in another state."}, "notes": ["A learned potential took the relaxation's first steps, and DFT finished it. No distortion of lower symmetry was looked for, except any that an order of spins or orbitals brings, so the crystal may be unstable against one.", "The values with spin–orbit coupling rest on a further run, with no atom moved. All the others leave it out. In our tests on six compounds, our DFT code and VASP differed by 0.01 eV per atom on average in the coupling's effect on the formation energy.", "The hull is built from a list of measured and predicted phases of these elements, in the same method. Most of those were relaxed by a learned potential and then loosely by DFT, which in a few left the potential's cell as it was.", "In our tests the cohesive energies of 22 transition metals missed by 0.4 eV per atom on average, and a compound carries its elements' errors in proportion.", "The states at the Fermi level are averaged over about 0.1 eV.", "A label such as Pt1 counts that element's sites, in the structure's order.", "The formation energy is relative to fcc Pt, α-Ga and fcc Al.", "Our list of phases has no other structure of this formula, so none was compared."], "values": {"formation_energy_eV_per_atom": -0.778, "energy_above_hull_meV_per_atom": 124, "cohesive_energy_eV_per_atom": 4.94, "band_gap_eV": 0.0, "states_at_fermi_level_per_eV_per_atom": 0.31, "unenhanced_sommerfeld_coefficient_mJ_per_K2_per_mol_of_atoms": 0.72, "density_g_per_cm3": 9.62, "volume_Å3_per_atom": 15.57, "magnetic_order": "none", "formation_energy_with_spin_orbit_eV_per_atom": -0.766, "band_gap_with_spin_orbit_eV": 0.0, "states_at_fermi_level_with_spin_orbit_per_eV_per_atom": 0.3, "dimensions_of_bonding": 3, "is_polar": true, "nearest_neighbours_Å": {"Pt–Al": 2.51, "Pt–Ga": 2.73}, "neighbours": {"Pt1": "8 Al at 2.52 to 2.71 Å and 1 Ga at 2.74 Å", "Pt2": "5 Al at 2.51 to 2.73 Å and 4 Ga (2 at 2.73 and 2 at 2.75 Å)", "Ga": "5 Pt (2 at 2.73, 1 at 2.74 and 2 at 2.75 Å), 8 Al at 2.75 to 3.35 Å and 2 Ga at 3.31 Å", "Al1": "4 Pt (3 at 2.52 and 1 at 2.53 Å), 4 Al (2 at 2.78 and 2 at 2.79 Å) and 2 Ga at 2.89 and 3.11 Å", "Al2": "5 Pt (2 at 2.69, 2 at 2.71 and 1 at 2.73 Å) and 8 Al at 2.79 to 3.31 Å", "Al3": "4 Pt (1 at 2.51, 2 at 2.55 and 1 at 2.57 Å), 2 Ga at 2.75 Å and 4 Al (2 at 2.78, 1 at 2.89 and 1 at 3.07 Å)"}, "shortest_distances_of_other_pairs_Å": {"Pt–Pt": 3.36}, "lowest_mixture_of_other_formulas": [{"formula": "Pt2Al3", "space_group": "P-3m1", "share_of_atoms": 0.833, "formation_energy_eV_per_atom": -1.083, "structure_is_from": "the Materials Project"}, {"formula": "Ga", "share_of_atoms": 0.167}], "energy_above_that_mixture_meV_per_atom": 124}, "structure": {"cell": {"a": 3.934, "b": 7.981, "c": 5.95}, "sites": [["Pt", "2a", 0, 0.0984, 0], ["Pt", "2b", 0.5, 0.3943, 0.4857], ["Ga", "2a", 0, 0.4085, 0.8024], ["Al", "2a", 0, 0.2085, 0.3967], ["Al", "2b", 0.5, 0.0859, 0.6859], ["Al", "2b", 0.5, 0.2921, 0.0861]], "relaxed_in": "r²SCAN", "before_relaxation": {"source": "a calculated one from the Alexandria database", "space_group": "Pmc2_1", "cell": {"a": 3.912, "b": 8.072, "c": 6.092}, "sites": [["Pt", "2a", 0, 0.0986, 0], ["Pt", "2b", 0.5, 0.3932, 0.4833], ["Ga", "2a", 0, 0.4089, 0.797], ["Al", "2a", 0, 0.2054, 0.3932], ["Al", "2b", 0.5, 0.0867, 0.688], ["Al", "2b", 0.5, 0.2943, 0.0863]]}}, "notes_on_the_results": {"notes": ["No lower state came from starting with parallel spins."]}, "run_times": {"relaxation_and_ground_state": ["The learned potential PET-MAD, first guess at the structure, which DFT may not use (12 atoms): 15 s on 4 vCPUs (AMD EPYC).", "Our DFT code, r²SCAN single point, 4 runs (12 atoms): from 15 s (200 k-points, light settings) to 27 s (200 k-points, spin-polarised, light settings) on 4 vCPUs (AMD EPYC), summing to 74 s.", "Our DFT code, r²SCAN single point (12 atoms, 490 k-points): 11 s on 16 vCPUs (AMD EPYC).", "Our DFT code, r²SCAN relaxation, 2 runs (12 atoms): 16 s (490 k-points, 4 steps) and 17 s (210 k-points, 8 steps) on 16 vCPUs (AMD EPYC).", "Our DFT code, r²SCAN single point with band energies (12 atoms, 240 k-points, bands at 212 k-points): 13 s on 16 vCPUs (AMD EPYC).", "Our DFT code, r²SCAN single point with density of states (12 atoms, 108 k-points, 864-point k-mesh for the density of states): 15 s on 16 vCPUs (AMD EPYC).", "Our DFT code, r²SCAN+SOC single point with density of states (12 atoms, 108 k-points, 864-point k-mesh for the density of states): 32 s on 16 vCPUs (AMD EPYC).", "Together these used 34 vCPU-minutes."]}}